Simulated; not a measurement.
{"formula": "Mn3Cr2Te8", "space_group": "P-3m1", "property": "band gap", "method": {"name": "HSE06, without phonons or spin–orbit coupling", "program": "dft", "known_error": "In our tests HSE06 left no gap in two magnets that are measured to have one of about 1 eV or more."}, "notes": ["The calculation keeps the crystal's symmetry, so it could miss a gap that needs orbitals or charges to order, or atoms to pair.", "The remaining notes are on the crystal's structure and ground state.", "r²SCAN+rVV10 can give a metal moments that are too large, or that the real one lacks, and can choose the wrong order."], "values": {"band_gap_eV": 0.0}, "structure": {"cell": {"a": 7.948, "c": 6.199}, "sites": [["Mn", "3e", 0.5, 0, 0], ["Cr", "1a", 0, 0, 0], ["Cr", "1b", 0, 0, 0.5], ["Te", "2d", "1/3", "2/3", 0.2356], ["Te", "6i", 0.1654, 0.8346, 0.7499]], "relaxed_in": "r²SCAN+rVV10", "starting_structure": "a calculated one, made by putting other elements into a structure from the Materials Project or the Crystallography Open Database and relaxing it with the learned potential PET-OMat"}, "ground_state": {"method": "r²SCAN+rVV10", "program": "dft", "energy_above_hull_meV_per_atom": 10, "band_gap_eV": 0.0, "band_gap_with_spin_orbit_eV": 0.0, "magnetic_order": "ferromagnetic"}, "notes_on_the_results": {"notes": ["Neither spin has a gap at the Fermi level in HSE06."]}, "run_times": {"this_property": ["HSE06 single point with band energies (13 atoms, 60 k-points, bands at 8 k-points, spin-polarised): 2.0 min on 16 vCPUs (AMD EPYC).", "HSE06 single point with band energies (13 atoms, 60 k-points, bands at 8 k-points, spin-polarised): 84 s on 32 vCPUs (AMD EPYC).", "PBEsol+U single point, 6 runs (13 atoms, 9 k-points, spin-polarised): 6 to 12 s each on 4 vCPUs (AMD EPYC), summing to 53 s.", "PBEsol+U search for the lowest filling of the orbitals (13 atoms, 9 k-points, spin-polarised, light settings): 2.1 min on 4 vCPUs (AMD EPYC).", "Together these used 89 vCPU-minutes."]}}